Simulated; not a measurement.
{"material": "amorphous Al₀.₆Si₀.₄O₁.₇ on monolayer WS₂", "family": "amorphous insulators on monolayer channels", "design": {"channel": "WS2", "host": "Al", "guest": "Si", "share": 0.4, "nitrogen": 0}, "what": "one cell of amorphous Al₀.₆Si₀.₄O₁.₇", "formula": "Al26O73Si17", "method": "Quenched from the melt with the learned potential PET-MAD, which also gave the vibrations, and relaxed with its cell in r²SCAN (our DFT code). The gap with vibrations is from one snapshot, so its difference from the gap at rest is noisy. A gap is at Γ. It passes over one filled level for every 20 anions, and up to as many empty ones that are spread over fewer than ten atoms. The optical permittivity is from r²SCAN in VASP.", "check_against_measurements": {"summary": "This method failed its check, against 20 barriers for holes by photoemission on MoS₂ and WS₂ of one or more layers. A change of insulator was 1.31 eV off (root mean square), where 0.5 was allowed and predicting no change gives 1.28. The values were 1.0 eV off, and the worst, one each of TiO₂ and ZnO, 2.5 eV. Three changes of channel on silica were 0.95 eV off, against 0.57. Six conduction edges by internal photoemission were from 0.4 eV too low to 1.4 eV too high. These figures are from before hydrogen was tethered to the anions in the melt. The channel's gap, which the barrier for electrons subtracts, is unchecked, as are the density, the permittivity and the bonds.", "properties": {}}, "caveats": ["By our own rule, a cell is partly crystallised if its cations' strongest Bragg peak is over half a perfect crystal's. Glassy ones have 0.15 to 0.4 of it, and some lie between.", "The hybrid's gaps of these glasses can miss those of real films by about 2 eV either way. Silica's is 9.9 eV against a measured 8.9 (Afanas'ev and Stesmans, 2000)."], "quench_ps": 14.1, "partly_crystallised": false, "density_g_cm3": 2.431, "optical_permittivity_zz": 2.325, "gap_ev": {"r2scan": 4.564, "hse06": 5.659, "dielectric_dependent_pbe0": 8.269, "dielectric_dependent_pbe0_with_vibrations": 7.881}, "cations": {"Al": {"anions_around": 4.154, "median_bond_angstrom": 1.777}, "Si": {"anions_around": 4.0, "median_bond_angstrom": 1.615}}, "largest_force_left_ev_angstrom": 0.048, "structure_from_learned_potential": {"lattice_angstrom": [[11.684, 0.0, 0.0], [0.0, 11.684, 0.0], [0.0, 0.0, 11.684]], "sites_fractional": [["O", 0.4126, 0.7819, 0.0888], ["O", 0.0151, 0.1085, 0.7729], ["O", 0.0263, 0.9696, 0.0886], ["O", 0.5939, 0.3012, 0.0518], ["Al", 0.2733, 0.2811, 0.6086], ["O", 0.804, 0.1305, 0.7197], ["O", 0.2283, 0.0712, 0.9352], ["Al", 0.047, 0.4204, 0.1815], ["Si", 0.1022, 0.0696, 0.6728], ["Al", 0.6837, 0.9328, 0.4844], ["O", 0.378, 0.2425, 0.1133], ["Al", 0.1028, 0.0235, 0.4354], ["Al", 0.1461, 0.7756, 0.3584], ["O", 0.425, 0.0337, 0.7415], ["Al", 0.8627, 0.7908, 0.6089], ["O", 0.8522, 0.2577, 0.4171], ["Al", 0.8929, 0.0387, 0.0325], ["Si", 0.9296, 0.6504, 0.2743], ["Al", 0.1452, 0.8343, 0.8006], ["Al", 0.6941, 0.5408, 0.6185], ["O", 0.4359, 0.8271, 0.66], ["O", 0.0704, 0.9146, 0.3308], ["O", 0.8158, 0.8529, 0.7464], ["O", 0.8052, 0.6281, 0.3307], ["Al", 0.7474, 0.9997, 0.7539], ["Si", 0.1247, 0.7019, 0.5971], ["O", 0.5612, 0.2274, 0.6793], ["O", 0.6274, 0.7969, 0.4187], ["O", 0.8219, 0.9448, 0.1485], ["O", 0.3911, 0.1989, 0.5304], ["O", 0.2805, 0.363, 0.9448], ["Al", 0.2935, 0.9976, 0.8284], ["O", 0.9877, 0.156, 0.0094], ["Si", 0.5419, 0.4637, 0.4121], ["Si", 0.4845, 0.9496, 0.6357], ["O", 0.5042, 0.3857, 0.5225], ["Si", 0.381, 0.3577, 0.8539], ["Si", 0.8815, 0.8412, 0.8747], ["O", 0.0668, 0.3608, 0.0361], ["O", 0.1785, 0.9652, 0.7315], ["O", 0.8201, 0.8938, 0.5108], ["O", 0.2498, 0.0211, 0.4572], ["O", 0.6164, 0.1944, 0.465], ["O", 0.2026, 0.7237, 0.7156], ["O", 0.9826, 0.3031, 0.2421], ["Al", 0.7584, 0.0625, 0.2299], ["Si", 0.129, 0.4762, 0.4845], ["O", 0.9564, 0.2779, 0.6348], ["O", 0.9186, 0.2937, 0.8524], ["O", 0.4182, 0.632, 0.7959], ["O", 0.7502, 0.1105, 0.059], ["O", 0.2933, 0.8481, 0.8591], ["Si", 0.3501, 0.8491, 0.192], ["Al", 0.7785, 0.804, 0.1018], ["O", 0.7712, 0.6717, 0.5766], ["O", 0.6293, 0.5584, 0.748], ["Si", 0.9577, 0.2052, 0.3318], ["O", 0.8317, 0.7575, 0.9698], ["O", 0.462, 0.8748, 0.2796], ["O", 0.906, 0.7693, 0.1945], ["O", 0.5188, 0.0839, 0.0498], ["Al", 0.7249, 0.2614, 0.1018], ["Al", 0.8956, 0.3615, 0.531], ["O", 0.9783, 0.5485, 0.1959], ["Al", 0.6402, 0.0198, 0.9908], ["O", 0.038, 0.0117, 0.5678], ["O", 0.2193, 0.3735, 0.5087], ["O", 0.6303, 0.0506, 0.8441], ["O", 0.7684, 0.4245, 0.5702], ["O", 0.4507, 0.2274, 0.8942], ["O", 0.2109, 0.4126, 0.1909], ["O", 0.9017, 0.0838, 0.2757], ["O", 0.7097, 0.2049, 0.2427], ["O", 0.1238, 0.5648, 0.5911], ["Al", 0.5494, 0.7577, 0.0442], ["Al", 0.2899, 0.4773, 0.3015], ["Al", 0.5246, 0.1434, 0.7897], ["Si", 0.4887, 0.2178, 0.0349], ["O", 0.6288, 0.9608, 0.6324], ["O", 0.3921, 0.1268, 0.3188], ["Al", 0.9676, 0.9164, 0.2199], ["Si", 0.5946, 0.8505, 0.2924], ["O", 0.4848, 0.4437, 0.8787], ["Al", 0.2275, 0.3125, 0.0735], ["O", 0.003, 0.7548, 0.6338], ["Al", 0.1253, 0.0769, 0.0406], ["O", 0.1906, 0.7709, 0.4996], ["O", 0.1855, 0.1748, 0.1382], ["O", 0.1878, 0.5443, 0.3776], ["Al", 0.7137, 0.6686, 0.4359], ["Si", 0.3689, 0.0817, 0.4451], ["O", 0.0169, 0.829, 0.8666], ["Al", 0.3201, 0.117, 0.1895], ["O", 0.1958, 0.1664, 0.6528], ["O", 0.0017, 0.4342, 0.4574], ["O", 0.2994, 0.9734, 0.1563], ["O", 0.6037, 0.5722, 0.4799], ["O", 0.0212, 0.695, 0.3643], ["O", 0.841, 0.9742, 0.9066], ["O", 0.4312, 0.4915, 0.3337], ["Si", 0.9183, 0.2053, 0.7426], ["O", 0.6434, 0.8744, 0.0147], ["O", 0.8438, 0.332, 0.0565], ["O", 0.6468, 0.7687, 0.1899], ["Al", 0.7048, 0.2754, 0.3759], ["Si", 0.5314, 0.5718, 0.8446], ["Al", 0.3503, 0.75, 0.7542], ["O", 0.2554, 0.7733, 0.2564], ["O", 0.0702, 0.1614, 0.3922], ["O", 0.6392, 0.4018, 0.3387], ["Si", 0.5264, 0.2525, 0.5507], ["O", 0.5746, 0.6427, 0.957], ["O", 0.4655, 0.996, 0.5054], ["O", 0.3449, 0.3386, 0.7248], ["O", 0.6678, 0.9731, 0.3223], ["Si", 0.9544, 0.2924, 0.9854]]}, "structure_after_r2scan": {"lattice_angstrom": [[11.45, -0.051, 0.032], [-0.051, 11.862, -0.203], [0.032, -0.203, 11.809]], "sites_fractional": [["O", 0.4053, 0.7867, 0.0837], ["O", 0.0139, 0.1085, 0.7701], ["O", 0.03, 0.9672, 0.0868], ["O", 0.5963, 0.2981, 0.0553], ["Al", 0.2715, 0.2804, 0.6128], ["O", 0.7998, 0.1296, 0.7224], ["O", 0.2319, 0.0759, 0.9349], ["Al", 0.0478, 0.4194, 0.1837], ["Si", 0.1014, 0.0681, 0.6696], ["Al", 0.6845, 0.9304, 0.4811], ["O", 0.3788, 0.2418, 0.1161], ["Al", 0.0989, 0.0275, 0.4318], ["Al", 0.1426, 0.782, 0.3567], ["O", 0.425, 0.0374, 0.737], ["Al", 0.8651, 0.7935, 0.6055], ["O", 0.8516, 0.2568, 0.4205], ["Al", 0.8941, 0.0353, 0.0366], ["Si", 0.926, 0.65, 0.2667], ["Al", 0.1468, 0.8374, 0.792], ["Al", 0.6965, 0.5464, 0.6189], ["O", 0.4402, 0.8302, 0.6555], ["O", 0.064, 0.9156, 0.3294], ["O", 0.8156, 0.8565, 0.7427], ["O", 0.799, 0.6327, 0.3251], ["Al", 0.7461, 0.999, 0.7516], ["Si", 0.1301, 0.7042, 0.5917], ["O", 0.5617, 0.2291, 0.6818], ["O", 0.6233, 0.7955, 0.4144], ["O", 0.8242, 0.941, 0.1495], ["O", 0.3903, 0.199, 0.5321], ["O", 0.2864, 0.3625, 0.953], ["Al", 0.2941, 0.0018, 0.8256], ["O", 0.9897, 0.1502, 0.0102], ["Si", 0.5432, 0.4592, 0.4193], ["Si", 0.484, 0.9528, 0.6316], ["O", 0.5058, 0.3843, 0.5281], ["Si", 0.3837, 0.3582, 0.8573], ["Si", 0.8804, 0.8441, 0.8706], ["O", 0.0691, 0.3537, 0.0407], ["O", 0.1781, 0.9677, 0.728], ["O", 0.8214, 0.8891, 0.5075], ["O", 0.2491, 0.0209, 0.4495], ["O", 0.6168, 0.1934, 0.4685], ["O", 0.2102, 0.7294, 0.7072], ["O", 0.9872, 0.3076, 0.2508], ["Al", 0.7578, 0.0597, 0.2309], ["Si", 0.1284, 0.4724, 0.491], ["O", 0.9516, 0.2781, 0.6421], ["O", 0.9179, 0.2879, 0.8599], ["O", 0.4222, 0.6412, 0.7994], ["O", 0.7488, 0.104, 0.0647], ["O", 0.2961, 0.8561, 0.853], ["Si", 0.3454, 0.8542, 0.189], ["Al", 0.7764, 0.8032, 0.0953], ["O", 0.773, 0.6741, 0.5736], ["O", 0.6336, 0.5668, 0.749], ["Si", 0.9593, 0.2087, 0.3329], ["O", 0.8293, 0.7608, 0.9617], ["O", 0.4593, 0.8768, 0.277], ["O", 0.9057, 0.7632, 0.1845], ["O", 0.5143, 0.0843, 0.043], ["Al", 0.7238, 0.2537, 0.1103], ["Al", 0.8918, 0.3572, 0.539], ["O", 0.9739, 0.5442, 0.1922], ["Al", 0.6385, 0.0174, 0.9885], ["O", 0.0361, 0.0111, 0.5637], ["O", 0.2198, 0.3742, 0.5195], ["O", 0.6283, 0.0478, 0.8439], ["O", 0.7661, 0.426, 0.5767], ["O", 0.4555, 0.2313, 0.8941], ["O", 0.2129, 0.411, 0.1915], ["O", 0.9023, 0.0926, 0.2699], ["O", 0.702, 0.1982, 0.2467], ["O", 0.1248, 0.5695, 0.5905], ["Al", 0.5452, 0.7599, 0.0436], ["Al", 0.2896, 0.471, 0.305], ["Al", 0.5284, 0.145, 0.7889], ["Si", 0.4883, 0.2168, 0.0333], ["O", 0.631, 0.9635, 0.6285], ["O", 0.3967, 0.1282, 0.32], ["Al", 0.9713, 0.9065, 0.211], ["Si", 0.5931, 0.8484, 0.2902], ["O", 0.4864, 0.4495, 0.8745], ["Al", 0.2292, 0.3086, 0.0763], ["O", 0.0082, 0.7609, 0.631], ["Al", 0.1295, 0.0745, 0.0423], ["O", 0.1942, 0.768, 0.4923], ["O", 0.1853, 0.174, 0.1419], ["O", 0.1826, 0.5324, 0.3807], ["Al", 0.7107, 0.6697, 0.4358], ["Si", 0.3704, 0.0831, 0.4436], ["O", 0.0184, 0.833, 0.862], ["Al", 0.3221, 0.1191, 0.1922], ["O", 0.1953, 0.1641, 0.6492], ["O", 0.9985, 0.4301, 0.469], ["O", 0.297, 0.9773, 0.157], ["O", 0.6035, 0.5713, 0.4836], ["O", 0.0198, 0.6966, 0.3556], ["O", 0.8394, 0.974, 0.9088], ["O", 0.4314, 0.4853, 0.3417], ["Si", 0.9162, 0.2043, 0.7461], ["O", 0.6391, 0.8757, 0.0151], ["O", 0.8454, 0.3221, 0.0664], ["O", 0.6437, 0.7688, 0.1844], ["Al", 0.7032, 0.2711, 0.3781], ["Si", 0.5339, 0.5765, 0.8457], ["Al", 0.3575, 0.7555, 0.7521], ["O", 0.2487, 0.7798, 0.2512], ["O", 0.0709, 0.164, 0.3951], ["O", 0.642, 0.3972, 0.3455], ["Si", 0.5274, 0.2533, 0.5551], ["O", 0.5767, 0.643, 0.9614], ["O", 0.4656, 0.9977, 0.5039], ["O", 0.3416, 0.3362, 0.7312], ["O", 0.6701, 0.9686, 0.3235], ["Si", 0.9551, 0.2839, 0.9908]]}, "run_times": ["r²SCAN and HSE06 on the channel in our DFT code, 2 runs (3 to 12 atoms): 22 to 28 s each on 16 vCPUs (AMD EPYC, Intel Xeon).", "melt, quench and vibrations of the glass with PET-MAD, 6 runs (116 atoms): 2,317 to 2,415 s each on 4 vCPUs (AMD EPYC).", "r²SCAN relaxation of the glass in our DFT code, 6 runs (116 atoms): 118 to 211 s each on 16 vCPUs (AMD EPYC, Intel Xeon).", "levels of the glass in our DFT code, once with HSE06 and twice with dielectric-dependent PBE0, 6 runs (116 atoms): 167 to 314 s each on 16 vCPUs (AMD EPYC, Intel Xeon).", "melt and quench of the film with PET-MAD, 16 runs (147 atoms): 955 to 2,383 s each on 4 vCPUs (AMD EPYC, Intel Xeon).", "relaxation of the sheet on the film with PET-MAD and D3, 16 runs (183 atoms): 334 to 704 s each on 4 vCPUs (AMD EPYC, Intel Xeon).", "r²SCAN+rVV10 relaxation of the stack in our DFT code, 16 runs (183 atoms): 50 to 267 s each on 16 vCPUs (AMD EPYC, Intel Xeon)."]}